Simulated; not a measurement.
{"formula": "Zr2SnC", "space_group": "P6_3/mmc", "property": "the elastic constants, and the bulk, shear and Young's moduli", "method": {"name": "small strains, starting from the crystal as relaxed in r²SCAN+rVV10", "program": "our DFT code", "run_in": "r²SCAN+rVV10", "as_run": ["Our DFT code strained the relaxed crystal, in r²SCAN+rVV10."], "in_general": "The cell is strained slightly along each independent direction, its atoms are relaxed, and the elastic constants are read from the stresses, in the ground state's own method and magnetic order. The moduli are Hill's means for a dense polycrystal at 0 K. They say how a perfect crystal gives at first, and nothing of when it yields or breaks. Our DFT code, VASP or ABINIT gives the forces and stresses, and our own scripts fit the constants to them. Outside our DFT code they also relax the atoms, and they correct VASP's stress for its cutoff."}, "notes": ["Our DFT code strained the relaxed crystal, in r²SCAN+rVV10."], "values": {"bulk_modulus_in_GPa": 140, "shear_modulus_in_GPa": 89, "Young's_modulus_in_GPa": 220}, "structure": {"cell": {"a": 3.365, "c": 14.625}, "sites": [["Zr", "4f", "1/3", "2/3", 0.5854], ["Sn", "2c", "1/3", "2/3", 0.25], ["C", "2a", 0, 0, 0]], "relaxed_in": "r²SCAN+rVV10", "starting_structure": "a calculated one from the Materials Project"}, "notes_on_the_results": {"notes": ["Elastic constants in GPa (atoms relaxed under strains of about 2%, x along a and y in the plane of a and b): C₁₁ = 245, C₁₂ = 69.4, C₁₃ = 96.1, C₃₃ = 253, C₄₄ = 99.2.", "A polycrystal, by Hill's mean: bulk modulus 140 GPa, shear modulus 88.8 GPa, Young's modulus 220 GPa, Poisson's ratio 0.24."]}, "run_times": {"this_calculation": ["Our DFT code, r²SCAN+rVV10 relaxation in a fixed cell for the elastic constants, 4 runs (8 atoms, 2,000 k-points): from 23 s (3 steps) to 3.0 min (5 steps) on 16 vCPUs (Intel Xeon), summing to 6.1 min."]}}